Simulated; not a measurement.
{"formula": "KBO2", "space_group": "R-3c", "property": "refractive index and optical absorption", "method": {"name": "r²SCAN by independent particles, moved to HSE06's gap, without excitons, local fields, phonons or spin–orbit coupling", "program": "dft", "known_error": "In our tests on 54 crystals with direct gaps over 1.2 eV, it missed the refractive index measured below the gap by 3% on average, while Abbe numbers were about a quarter too high, and absorption near the edge was often only half the measured."}, "notes": ["The remaining notes are on the crystal's structure and ground state.", "The gap in r²SCAN is typically 20 to 30% too narrow, by our tests."], "values": {"refractive_index_at_long_wavelengths": 1.53, "electronic_permittivity": 2.34, "refractive_index_at_589_nm": 1.54, "refractive_index_at_589_nm_by_polarisation": {"across c": 1.57, "along c": 1.49}, "birefringence_at_long_wavelengths": 0.077, "birefringence_at_589_nm": 0.08, "abbe_number": 73, "onset_of_direct_absorption_at_1_per_μm_eV": 6.72, "onset_above_band_gap_eV": 0.74, "onset_of_direct_absorption_at_10_per_μm_eV": 8.9, "direct_absorption_at_589_nm_per_μm": 0, "efficiency_of_an_ideal_solar_cell_0.5_μm_thick_by_direct_absorption_percent": 0.0}, "measured": ["Measured: refractive index 1.45 (at 589 nm, least principal value).", "Measured: refractive index 1.526 (hexagonal, at 589 nm, in the basal plane).", "Measured: refractive index 1.45 (hexagonal, at 589 nm, along c)."], "structure": {"cell": {"a": 12.755, "c": 7.241}, "sites": [["K", "18e", 0.4391, 0, 0.25], ["B", "18e", 0.1132, 0, 0.25], ["O", "18e", 0.2163, 0, 0.25], ["O", "18e", 0.8917, 0, 0.25]], "relaxed_in": "r²SCAN", "starting_structure": "a measured one from the Crystallography Open Database"}, "ground_state": {"method": "r²SCAN", "program": "dft", "energy_above_hull_meV_per_atom": 0, "magnetic_order": "none"}, "notes_on_the_results": {"notes": ["Every transition is moved up by 1.18 eV, which makes the least direct gap 5.98 eV, as in HSE06. That is also its band gap.", "The transition across r²SCAN's least direct gap, at Γ, is forbidden or nearly so: its Kane energy 2|p|²/m is under 0.01 eV. The first transition at that point whose mean Kane energy is 1 eV or more lies 0.70 eV higher.", "Direct absorption that is under 1 per μm, but can still matter in a thick piece, begins at the least direct gap of 5.98 eV.", "Some polarisation reaches 1 per μm at 6.70 eV, and at 6.86 eV all of them do, a spread of 0.16 eV. By axis, it is first reached at 6.70 eV across c and 6.86 eV along c.", "Up to 13 eV, the mean ε₂, smoothed, has peaks of 3.6 at 9.3 eV and 2.5 at 11.5 eV.", "The onsets share the error of HSE06's gap. In our tests on crystals other than halides to which it gave 4 to 6 eV, HSE06 missed 14 measured band gaps by 0.4 eV on average, nearly always too narrow, and 28 edges of absorption by as much, either way."]}, "run_times": {"this_property": ["HSE06 single point with band energies (24 atoms, 3×3×3 k-mesh, bands at 4 k-points): 21 s on 16 vCPUs (AMD EPYC).", "r²SCAN single point with independent-particle optics, 2 runs (24 atoms, 4×4×4 k-mesh): 21 s (1 k-point for the optics, 46 empty bands) and 9.2 min (73 empty bands) on 4 vCPUs (AMD EPYC).", "Together these used 44 vCPU-minutes."]}}